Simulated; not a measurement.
{"step": "SiBrCH3* → SiCH3* + Br*", "face": "tetragonal MoSi₂(112)", "about": "Part of a network of reactions for the thermal atomic layer deposition of MoSi2 on itself. The slab was cut from the crystal at rev-vdW-DF2's lattice (a = 3.215, c = 7.867 Å), and is 8.3 Å thick, with its lowest 57% of atoms held and Si outermost. In rev-vdW-DF2 it had the lowest surface energy of 19 endings of 9 low-index faces that aren't polar, each in its smallest cell, at chemical potentials midway between those of the film's equilibria with its two neighbouring solids. In rev-vdW-DF2's tests of this slab with Cl, CO and an adatom, a finer k-mesh than the energies' moved an energy of adsorption by up to 0.02 eV (1.8%), a wider cell (where the site was the same) by 0.03 eV (2.3%), and more held layers by 0.09 eV (7.4%), where the percentages are of those energies' mean size. Its outer atoms shift off their symmetric places, in patterns that lie within 0.02 eV a cell of one another. The film is taken to be this form of the crystal, though it may grow in another, or be amorphous.", "method": "Plane-wave PAW DFT in our DFT code. rev-vdW-DF2 made the structures and vibrations, from starts that learned potentials proposed, and r²SCAN+rVV10, optB88-vdW and RPBE are single points on those structures. optB88-vdW is close kin to rev-vdW-DF2, so their agreement shows little, and RPBE has no dispersion, so it binds large fragments too weakly. A star marks what is adsorbed. Each fragment is alone in its cell on a clean face, where a film that grows is crowded and rough. Energies are electronic, with no zero-point energy unless they say so. The slab is Mo24Si60, with its lowest 48 atoms held, in a cell of 1.24 nm² by 25 Å, with a dipole correction. Its k-mesh is 2×2 shifted for structures and 3×3 for energies, which are extrapolated from a Gaussian smearing of 0.2 eV. Each energy had a search for lower electronic states. rev-vdW-DF2's also tested for a magnet, and the other methods have spin only where it found one. Wavenumbers are with the slab held still, so by the reduced mass the stretch of a bond to one of its atoms is too low, by up to about half where that atom is much the lighter. Reactants and products are each at their lowest found, and apart, from runs that aren't among those timed here. Atoms count as bonded within 1.22 times the sum of their covalent radii plus 0.1 Å, and hollows of different stacking aren't told apart.", "search": "The learned potential PET-MAD began 18 scans and 40 guesses with the bonds half made, and refined the lowest, which it also tried at 24 other places. Another learned potential climbed from 32 copies of the lowest tops. DFT tried 2 of the lowest paths, and a lower one may exist. Moves between sites and conformers are taken to be faster than the step. One calculator jumped between all these structures, which is the likely cause of any warning on its trajectory's energy.", "known_errors": ["Against 15 barriers of small molecules on Ru, Rh, Ir and NiAl, derived from measurements (three are those of functionals that match molecular beams, one of them RPBE), the mean absolute error was 0.41 eV (46% of the mean size) in rev-vdW-DF2, 0.50 (55%) in r²SCAN+rVV10, 0.35 (39%) in optB88-vdW and 0.16 (18%) in RPBE. On average rev-vdW-DF2 put the 7 from the gas 0.56 eV (77%) too low, the 5 splittings on the surface 0.29 eV (31%) too low and the 3 recombinations 0.28 eV (22%) too high. In rev-vdW-DF2, 29 differences between them of over 0.2 eV (0.87 on average) were 58% off, and 86% had the right sign. So rev-vdW-DF2 missed our pass mark (0.2 eV and 25%, with differences under 50% off and 85% right in sign). RPBE met it. Trends between faces are barely tested. No measured case had a halogen, a precursor or a large ligand, or was on Mo or a silicide.", "A random 162 steps were searched again on PET-MAD alone, about three times as hard and from another seed. In rev-vdW-DF2 its top was over 0.1 eV lower (about 14% of a typical barrier) in 24, and that much higher in 11. Only 10 of the lower ones were converged saddles that lead to the products, and those were at most 0.5 eV lower.", "As a test of the program alone, VASP made r²SCAN+rVV10 single points on the same structures for 1099 steps of smaller fragments without spin. Its barriers differed from our DFT code's by a mean 0.004 eV (0.6% of their mean size), and by at most 0.03."], "outcome": "The top is a saddle that was converged on DFT's forces, with a negative curvature along its mode. DFT relaxations from its two sides gave the structures before and after it. Those could stop at 0.05 eV/Å, so either may be a shelf and no true minimum.", "top_above_the_reactants_eV": {"rev-vdW-DF2": 0.2, "r²SCAN+rVV10": 0.25, "optB88-vdW": 0.22, "RPBE": 0.21, "range": "0.05 eV, 23% of their mean size (0.05 eV without RPBE)"}, "reaction_energy_eV": {"rev-vdW-DF2": -0.31, "r²SCAN+rVV10": -0.39, "optB88-vdW": -0.22, "RPBE": -0.42, "range": "0.20 eV, 60% of their mean size (0.17 eV without RPBE)", "signs": "agree"}, "rates": {"about": "By transition-state theory, at kT/h over the highest in free energy of the top and the two sides, with no tunnelling, diffusion or count of equivalent paths. Where two fragments meet, a constant is per site, and is to be multiplied by both coverages. The adsorbate's atoms vibrate harmonically on a rigid slab, with imaginary modes and those under 50 cm⁻¹ raised to that, which understates the entropy of what is loosely bound.", "°C": [200, 300, 400], "forward": {"rev-vdW-DF2_zero_point_change_to_the_top_eV": -0.01, "rev-vdW-DF2_prefactor_over_the_top_at_300_°C_per_s": "2.0e+12", "log10_rate_constant_per_s": {"rev-vdW-DF2": [10.3, 10.7, 10.9], "r²SCAN+rVV10": [9.7, 10.2, 10.5], "optB88-vdW": [10.1, 10.5, 10.7], "RPBE": [10.1, 10.5, 10.8], "range": [0.6, 0.5, 0.4], "range_without_RPBE": [0.6, 0.5, 0.4]}}, "backward": {"rev-vdW-DF2_zero_point_change_to_the_top_eV": 0.0, "rev-vdW-DF2_prefactor_over_the_top_at_300_°C_per_s": "1.1e+12", "log10_rate_constant_per_s": {"rev-vdW-DF2": [6.6, 7.5, 8.2], "r²SCAN+rVV10": [5.2, 6.4, 7.2], "optB88-vdW": [7.3, 8.1, 8.7], "RPBE": [5.3, 6.5, 7.3], "range": [2.1, 1.7, 1.5], "range_without_RPBE": [2.1, 1.7, 1.5]}}}, "in_rev-vdW-DF2": {"apart": {"SiBrCH3*": "Si to 1 Mo and 1 Si", "Br*": "Br to 1 Si", "SiCH3*": "Si to 1 Mo and 4 Si"}, "along_the_path": {"before": {"eV_against_the_top_on_the_structures_mesh": -0.09, "parting_Si5–Br6_Å": 2.31, "bonded": "Si to 1 Mo and 1 Si"}, "top": {"eV_against_the_top_on_the_structures_mesh": 0.0, "parting_Si5–Br6_Å": 2.44, "bonded": "Si to 1 Mo and 2 Si; Br to 1 Si"}, "after": {"eV_against_the_top_on_the_structures_mesh": -0.57, "parting_Si5–Br6_Å": 3.77, "bonded": "Si to 1 Mo and 2 Si; Br to 1 Si"}}, "at_the_top": {"bonds_to_the_slab_Å": {"Si5–Si(s)": [2.36, 2.75], "Si5–Mo(s)": [2.53], "Br6–Si(s)": [2.88]}, "own_bonds_Å": {"C1–H2": 1.1, "C1–H3": 1.1, "C1–H4": 1.1, "C1–Si5": 1.89, "Si5–Br6": 2.44}, "bader_charge_e": -0.14, "bader_charges_e": {"C1": -0.7, "H2": 0.03, "H3": 0.03, "H4": 0.02, "Si5": 1.05, "Br6": -0.58}, "work_function_eV": {"clean": 4.58, "with_it": 4.56}, "d_band_centre_of_the_bonded_atoms_when_clean_eV": -0.28, "largest_move_of_a_slab_atom_Å": 0.39, "wavenumbers_cm-1": "32i 51 91 98 146 209 219 245 302 671 751 772 1222 1388 1393 2938 3016 3028", "structure_Å": "C1 0.00 0.00 2.61; H2 -1.05 -0.33 2.57; H3 0.40 -0.23 3.61; H4 0.03 1.09 2.45; Si5 1.03 -0.92 1.32; Br6 1.05 -3.07 2.49; Mo(s) 0.92 -1.48 -1.14; Si(s) 0.12 0.90 -0.52; Si(s) 2.98 -0.11 0.28; Si(s) -0.31 -3.33 -0.04"}}, "doubts": ["Some of these results are doubtful; see the notes after them."], "notes_on_the_results": {"doubts": ["SiCH3* moves distant atoms of the slab by up to 0.42 Å, so its energy may include a change of the face itself."]}, "run_times": ["a search for a fragment's poses with the learned potential PET-MAD (90 atoms): 562 s on 16 vCPUs (AMD EPYC).", "a search for a step's saddles with the learned potential PET-MAD (90 atoms): 694 s on 16 vCPUs (AMD EPYC).", "rev-vdW-DF2 search for a saddle and its ends in our DFT code, with the learned potential PET-MAD choosing the steps (90 atoms): 661 s on 16 vCPUs (AMD EPYC).", "rev-vdW-DF2 relaxation of a slab in our DFT code (84 atoms): 23 s on 16 vCPUs (AMD EPYC).", "rev-vdW-DF2 single point on a slab in our DFT code, with a search for lower electronic states, 3 runs (84 to 90 atoms): 16 to 342 s each on 16 vCPUs (AMD EPYC).", "r²SCAN+rVV10 single point on a slab in our DFT code, with a search for lower electronic states, 2 runs (84 to 90 atoms): 92 to 150 s each on 16 vCPUs (AMD EPYC).", "optB88-vdW single point on a slab in our DFT code, with a search for lower electronic states, 2 runs (84 to 90 atoms): 29 to 50 s each on 16 vCPUs (AMD EPYC).", "RPBE single point on a slab in our DFT code, with a search for lower electronic states, 2 runs (84 to 90 atoms): 26 to 41 s each on 16 vCPUs (AMD EPYC).", "searches for saddles and their ends with a learned potential, and not DFT (90 atoms): 21 s on one shared H100.", "rev-vdW-DF2 force constants of an adsorbate by finite differences in our DFT code (90 atoms): 645 s on 16 vCPUs (AMD EPYC)."]}